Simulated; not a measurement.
{"formula": "Hg3SnH4", "space_group": "P-1", "property": "Bader charges", "method": {"name": "r²SCAN, with Bader's analysis of the density", "program": "our DFT code", "known_error": "In our tests on over 100 crystals, our DFT code's and VASP's mean charges of an element differed by 0.01 e in the median, and by about 0.3 e at most, in perchlorates, where our DFT code's match a calculation with all the electrons."}, "notes": ["Sites are numbered by element in the order of the structure's list, and are given only where an element's atoms differ by 0.05 e or more.", "A Bader charge is not an oxidation state: in a salt it's usually smaller, and in an alloy it also counts how the atoms share the space.", "Our own script averages the atoms' charges, and gives any maximum of the density on a bond between two like atoms of a non-metal or metalloid to those atoms.", "Electrons between the atoms, as in an electride, count as an atom's unless the density has a maximum there.", "The values leave out spin–orbit coupling."], "values": {"mean_charges_e": {"Hg": -0.08, "Sn": 0.3, "H": -0.01}, "charges_of_unlike_sites_e": {"Hg1": -0.15, "Hg2": -0.05}, "mean_basin_volumes_Å3": {"Hg": 31.5, "Sn": 27.1, "H": 8.0}}, "structure": {"cell": {"a": 3.124, "b": 5.672, "c": 8.876, "alpha": 100.9, "beta": 96.14, "gamma": 89.91}, "sites": [["Hg", "1a", 0, 0, 0], ["Hg", "2i", 0.4408, 0.499, 0.6629], ["Sn", "1e", 0.5, 0.5, 0], ["H", "2i", 0.1176, 0.954, 0.329], ["H", "2i", 0.1593, 0.0609, 0.393]], "relaxed_in": "r²SCAN", "starting_structure": "a calculated one from the Alexandria database"}, "ground_state": {"method": "r²SCAN", "program": "our DFT code", "energy_above_hull_meV_per_atom": 102, "magnetic_order": "none"}, "run_times": {"this_property": ["Our DFT code, r²SCAN single point with Bader charges (8 atoms, 630 k-points): 13 s on 16 vCPUs (Intel Xeon)."]}}